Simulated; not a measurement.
{"formula": "MnSbTe4", "space_group": "C2/m", "property": "Mössbauer parameters", "of": {"nucleus": "121Sb"}, "method": {"name": "r²SCAN+rVV10", "program": "dft", "known_error": "In our tests its isomer shifts missed 16 measured ones by 0.5 mm/s on average, and its quadrupole couplings missed 83 measured ones of various elements, three of them Sb's, by 10% in the median."}, "notes": ["The parameters are for atoms at rest. Velocities are for the γ ray of 37.13 keV. The coupling is eQVzz, for the ground level's tabulated quadrupole moment Q of −543 mb (Stone, IAEA, INDC(NDS)-0833, 2021).", "The hyperfine field rests on the calculated magnetic order, leaves out its orbital and dipolar parts, and isn't given as a value. At Sb in Pd₂MnSb it was 15% too large (Phys. Rev. C 13, OSTI 7362589).", "The isomer shift is against InSb, from the density at the nucleus by a straight line that is fitted to the measured shifts of 16 sites. In our tests that line put InSb itself at +0.47 mm/s, and not at zero. How well it ranks similar crystals hasn't been tested.", "Spin–orbit coupling is left out, which can move the gradients at and beside Sb and Te. In our tests it moved some heavy elements' by next to nothing, and Bi's in Bi₂Se₃ by over half.", "The gradients are those of the magnetic state, whose order, uneven filling of the orbitals or slight distortion can give a site a gradient or an asymmetry that the structure's symmetry forbids.", "The remaining notes are on the crystal's structure and ground state.", "r²SCAN+rVV10 can give a metal moments that are too large, or that the real one lacks, and can choose the wrong order."], "values": {"sites": {"Sb": {"isomer_shift_mm_per_s": -3.76, "quadrupole_coupling_mm_per_s": 1.67, "Vzz_1e21_V_per_m2": -3.82, "asymmetry": 0.67, "Vzz_axis": "along b", "contact_hyperfine_field_T": null}}}, "structure": {"cell": {"a": 13.778, "b": 4.046, "c": 7.244, "beta": 120.49}, "sites": [["Mn", "2a", 0, 0, 0], ["Sb", "2d", 0, 0.5, 0.5], ["Te", "4i", 0.1412, 0, 0.8335], ["Te", "4i", 0.3699, 0, 0.7279]], "relaxed_in": "r²SCAN+rVV10", "starting_structure": "a calculated one from the Alexandria database"}, "ground_state": {"method": "r²SCAN+rVV10", "program": "dft", "energy_above_hull_meV_per_atom": 59, "magnetic_order": "ferromagnetic"}, "notes_on_the_results": {"notes": ["At Sb the calculation gives a contact hyperfine field of −62.1 T, counted as positive along the crystal's net spin moment.", "By Löwdin's projections, Sb's valence shell holds 1.81 s and 2.86 p electrons, of which the p orbital along the axis of Vzz holds 0.98 electrons, and the two across it 0.94 each on average. These counts move charge from anions to cations, so they compare only between sites with like neighbours, and to about 0.03 electron. In our tests an imbalance of under 0.2 electron followed the gradient poorly. In a few test crystals an s electron was worth about −19 mm/s of shift, and a p electron +1."]}, "run_times": {"this_property": ["r²SCAN+rVV10 single point with electric field gradients, 2 runs (6 atoms, spin-polarised): 75 s (1,080 k-points) and 2.0 min (2,304 k-points) on 16 vCPUs (AMD EPYC).", "r²SCAN+rVV10 single point (6 atoms, 576 k-points, spin-polarised): 59 s on 16 vCPUs (AMD EPYC).", "Together these used 69 vCPU-minutes."]}}